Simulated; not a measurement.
{"formula": "Cu5(NH3)4(CN)6", "space_group": "P2_1/c", "property": "band gap and magnetic moments under pressure", "method": {"name": "r²SCAN+rVV10, from cells of slightly less and more volume with the shape and atoms relaxed, at 0 K", "program": "dft", "known_error": "In our tests of r²SCAN on nine mostly stiff crystals without moments, the gap's dE/d ln V was on average 1.0 eV from the measured one and its dE/dP 7 meV per GPa, though a soft crystal's error per GPa can be many times that, and those tests say nothing of a magnet's slopes."}, "notes": ["Its molecules, chains or layers are only weakly bound to one another, so the modulus, and any slope per GPa, is rough.", "The remaining notes are on the crystal's structure and ground state.", "Without a U, the gap in r²SCAN+rVV10 of a compound with moments on an open d shell can be several times too narrow.", "r²SCAN+rVV10 can choose the wrong magnetic order, or give one to a crystal that really has none."], "caution": "The crystal's structure or ground state is in some doubt; see the notes after the results.", "values": {"gap_slope_with_pressure_meV_per_GPa": 65.7, "gap_slope_with_log_volume_eV": -1.45, "least_direct_gap_slope_with_log_volume_eV": -1.68, "log_moment_slope_with_log_volume": null, "hydrostatic_bulk_modulus_GPa": 22.0}, "structure": {"cell": {"a": 7.135, "b": 8.821, "c": 12.654, "beta": 120.45}, "sites": [["Cu", "2a", 0, 0, 0], ["Cu", "4e", 0.3266, 0.1035, 0.5403], ["Cu", "4e", 0.3602, 0.0996, 0.8019], ["C", "4e", 0.0974, 0.015, 0.6825], ["C", "4e", 0.3981, 0.1968, 0.0828], ["C", "4e", 0.4598, 0.204, 0.354], ["N", "4e", 0.0631, 0.0394, 0.3948], ["N", "4e", 0.0875, 0.6566, 0.4177], ["N", "4e", 0.1243, 0.6231, 0.6562], ["N", "4e", 0.4513, 0.07, 0.1071], ["N", "4e", 0.4718, 0.582, 0.1122], ["H", "4e", 0.0051, 0.6501, 0.6748], ["H", "4e", 0.0338, 0.1763, 0.17], ["H", "4e", 0.1271, 0.7598, 0.4595], ["H", "4e", 0.2207, 0.6201, 0.415], ["H", "4e", 0.1945, 0.7227, 0.6544], ["H", "4e", 0.2399, 0.5633, 0.7295]], "relaxed_in": "r²SCAN+rVV10", "starting_structure": "a measured one from the Crystallography Open Database"}, "ground_state": {"method": "r²SCAN+rVV10", "program": "dft", "energy_above_hull_meV_per_atom": 170, "band_gap_eV": 1.19, "magnetic_order": "antiferromagnetic"}, "notes_on_the_results": {"notes": ["With 2% less and more volume (steps of 0.02 in ln V), and the shape and atoms relaxed, in the same magnetic order, the pressure changes by +0.47 and −0.41 GPa, which is a bulk modulus of 22.0 GPa. Each 1% of volume changes a by 0.61%, b by −0.06% and c by 0.69%, and the angles too.", "The r²SCAN+rVV10 gap changes by +27 meV when squeezed and by −31 meV when stretched, so dE/d ln V is −1.45 eV and dE/dP is 65.7 meV per GPa.", "The least direct gap changes by +32 meV when squeezed and by −35 meV when stretched, so its dE/d ln V is −1.68 eV and its dE/dP is 76.4 meV per GPa.", "The moments are too weak for a slope, at 0.035 μB per atom. From the squeezed cell to the stretched one, the integral of the spin density's size is 0.035, 0.035 and 0.035 μB per atom.", "The remaining notes are on the crystal's structure and ground state.", "Its volume ends 9% smaller and its cell's a ends 7% shorter than in the measured structure from which it began. The calculation leaves out thermal and zero-point expansion.", "The spins lie 7.1 Å or more apart and hardly couple, so they would be paramagnetic at all but the lowest temperatures."]}, "run_times": {"this_property": ["r²SCAN+rVV10 relaxation in a fixed cell, 9 runs (66 atoms, 72 k-points, spin-polarised): from 2.2 min (5 steps) to 8.7 min (8 steps) on 16 vCPUs, summing to 36 min.", "r²SCAN+rVV10 single point with band energies, 3 runs (66 atoms, 72 k-points, spin-polarised): from 93 s (bands at 40 k-points) to 4.6 min (bands at 71 k-points) on 16 vCPUs (Intel Xeon), summing to 8.3 min.", "Together these used 12 vCPU-hours."]}}